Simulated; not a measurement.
{"formula": "Ti2AlN", "space_group": "R3m", "property": "shifts of the vibrations at Γ with pressure", "method": {"name": "harmonic modes at Γ, from force constants by perturbation theory in r²SCAN, in cells with 2% less and more volume, with the shape and atoms relaxed", "program": "The DFT code, with our own scripts for the modes and their slopes", "known_error": "In our only test on a metal, Sb, the slope was nearly twice the measured one, while in 14 insulators without moments, half of 62 measured slopes, all under 10 cm⁻¹ per GPa, were met within 0.4."}, "notes": ["A Grüneisen parameter is −d ln ν/d ln V, and a slope is that times the frequency over the bulk modulus, both at zero pressure and 0 K.", "In our tests on 20 non-magnetic metals in r²SCAN, 1.5 times the k-points along each axis changed the highest line's Grüneisen parameter by 3% or less in 18, and by 10 and 14% in the other two.", "In our tests, two codes' Grüneisen parameters differed by up to 0.15 for lines above 170 cm⁻¹, and mostly by up to 0.4 for those from 90 to 150, and none under 90 was compared.", "The k-points can move a metal's low modes far: in our tests a denser mesh raised one by half in one metal, and made a large imaginary one real in another."], "caution": "Some of these results are doubtful; see the notes after them.", "structure": {"cell": {"a": 2.968, "c": 20.575}, "sites": [["Ti", "3a", 0, 0, 0], ["Ti", "3a", 0, 0, 0.2196], ["Al", "3a", 0, 0, 0.4425], ["N", "3a", 0, 0, 0.6105]], "relaxed_in": "r²SCAN", "starting_structure": "a calculated one from the Alexandria database"}, "values": {"highest_mode_slope_cm-1_per_GPa": 4.3, "highest_mode_gruneisen_parameter": 1.19, "least_gruneisen_parameter_of_modes_from_50_cm-1": 1.19, "modes": [{"frequency_cm-1": 180, "symmetry": "E", "allowed_in": "Raman and infrared", "gruneisen_parameter": 1.67, "slope_cm-1_per_GPa": 1.8, "kinetic_energy_and_motion": "Al 80%, Ti 17%"}, {"frequency_cm-1": 232, "symmetry": "E", "allowed_in": "Raman and infrared", "gruneisen_parameter": 1.34, "slope_cm-1_per_GPa": 1.9, "kinetic_energy_and_motion": "Ti 100%"}, {"frequency_cm-1": 349, "symmetry": "A1", "allowed_in": "Raman and infrared", "gruneisen_parameter": 2.05, "slope_cm-1_per_GPa": 4.3, "kinetic_energy_and_motion": "Al 80%, Ti 18%"}, {"frequency_cm-1": 366, "symmetry": "A1", "allowed_in": "Raman and infrared", "gruneisen_parameter": 1.22, "slope_cm-1_per_GPa": 2.7, "kinetic_energy_and_motion": "Ti 100%"}, {"frequency_cm-1": 529, "symmetry": "A1", "allowed_in": "Raman and infrared", "gruneisen_parameter": 1.36, "slope_cm-1_per_GPa": 4.3, "kinetic_energy_and_motion": "N 88%; stretches Ti–N"}, {"frequency_cm-1": 601, "symmetry": "E", "allowed_in": "Raman and infrared", "gruneisen_parameter": 1.19, "slope_cm-1_per_GPa": 4.3, "kinetic_energy_and_motion": "N 87%; stretches Ti–N"}], "bulk_modulus_GPa": 166, "percent_change_of_axes_for_1_percent_of_volume": {"a": 0.33, "c": 0.33}}, "measured": ["Measured on Ti2AlN (MAX phase, P63/mmc): bulk modulus 169 GPa.", "Measured on Ti2AlN (H phase): bulk modulus 169 GPa (from compression to about 50 GPa).", "Measured on Ti2AlN (P63/mmc): bulk modulus 169 GPa (powder, synchrotron X-ray diffraction in a diamond anvil cell to about 50 GPa)."], "ground_state": {"method": "r²SCAN", "program": "dft", "energy_above_hull_meV_per_atom": 25, "magnetic_order": "none"}, "notes_on_the_results": {"notes": ["If it's really a metal, free electrons largely hide the infrared lines.", "A separate calculation of its harmonic spectrum, by frozen waves, found no imaginary mode at its own wavevectors.", "The remaining notes are on the crystal's structure and ground state.", "The crystal lies 25 meV per atom above another structure of this formula, one from the Materials Project in space group P6_3/mmc."]}, "run_times": {"this_property": ["r²SCAN relaxation in a fixed cell, 5 runs (4 atoms, 5,324 k-points): from 9 s (1 step) to 19 s (3 steps) on 16 vCPUs (AMD EPYC), summing to 71 s.", "r²SCAN DFPT Γ-point phonons with their ground state, 3 runs (4 atoms, 4,624 k-points): 15 to 16 min each on 16 vCPUs (AMD EPYC), summing to 47 min.", "Together these used 13 vCPU-hours."]}}